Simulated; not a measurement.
{"formula": "Al11O15N", "space_group": "P1", "property": "point defect", "of": {"defect": "O on N's site"}, "method": {"name": "HSE06 supercell at one k-point, with the atoms held where r²SCAN left them after a search in PBEsol, and corrected for its size", "program": "VASP 6.6.1, with our DFT code for the band gap and the permittivities, and pydefect 0.10.1 for the correction"}, "notes": ["Charges from +1 to −1 were calculated, in a supercell of 108 atoms whose images lie 11.1 Å apart. There, at one mean-value k-point, away from Γ, VASP relaxed eleven defect structures with PBEsol, and then, with r²SCAN, the best at each charge that the defect held. A relaxation stops, often at its first step in the second functional, once it is predicted to gain under 4 meV more in the first or 8 meV in the second, and that gain is counted. One that runs out of steps may have up to 50 meV left. The size correction (after Kumagai and Oba) uses a static permittivity of 8.5 to 9.1 by axis.", "But for a few atoms, the crystal's cell is nearly 2 copies of a smaller one. The smaller cell's bands and phonon branches are folded into this one's zone, so a gap may be direct, or a state or mode lie at Γ, only by that folding.", "Only the nearest neighbours are listed, so longer bonds may be left out.", "The remaining notes are on the crystal's structure and ground state.", "The gap in r²SCAN is typically 20 to 30% too narrow, by our tests."], "caution": "Some of these results are doubtful; see the notes after them.", "values": {"host_band_gap_eV": 5.96, "stable_charges": [1, 0], "further_charges_may_be_stable": true, "transition_levels": [{"charges": "+1/0", "above_valence_band_eV": null, "below_conduction_band_eV": null}]}, "structure": {"cell": {"a": 5.58, "b": 5.642, "c": 7.872, "alpha": 89.85, "beta": 88.84, "gamma": 89.77}, "sites": [["Al", "1a", 0, 0, 0], ["Al", "1a", 0.0009, 0.4875, 0.0002], ["Al", "1a", 0.0145, 0.2455, 0.6168], ["Al", "1a", 0.0311, 0.7396, 0.3555], ["Al", "1a", 0.2668, 0.2421, 0.2382], ["Al", "1a", 0.2721, 0.7498, 0.7372], ["Al", "1a", 0.5007, 0.745, 0.1191], ["Al", "1a", 0.5196, 0.236, 0.8568], ["Al", "1a", 0.5343, 0.002, 0.4844], ["Al", "1a", 0.5328, 0.4884, 0.4743], ["Al", "1a", 0.7596, 0.7499, 0.738], ["O", "1a", 0.0163, 0.9745, 0.7453], ["O", "1a", 0.0171, 0.5157, 0.7461], ["O", "1a", 0.035, 0.4869, 0.2278], ["O", "1a", 0.0365, 0.9951, 0.2283], ["O", "1a", 0.242, 0.7405, 0.978], ["O", "1a", 0.2484, 0.2436, 0.9927], ["O", "1a", 0.2812, 0.2465, 0.4818], ["O", "1a", 0.283, 0.7342, 0.4968], ["O", "1a", 0.497, 0.4889, 0.245], ["O", "1a", 0.4975, 0.9958, 0.2508], ["O", "1a", 0.5161, 0.5079, 0.7297], ["O", "1a", 0.7531, 0.2488, 0.4987], ["O", "1a", 0.7619, 0.7383, 0.4896], ["O", "1a", 0.7754, 0.7425, 0.9853], ["O", "1a", 0.7877, 0.2458, 0.972], ["N", "1a", 0.5149, 0.9737, 0.727]], "relaxed_in": "r²SCAN", "starting_structure": "a calculated one from the Materials Project"}, "ground_state": {"method": "r²SCAN", "program": "our DFT code", "energy_above_hull_meV_per_atom": 53, "magnetic_order": "none"}, "notes_on_the_results": {"notes": ["VASP then ran HSE06 on three of the defect's structures and on the perfect cell, with the atoms held. Those are the states that were stable in r²SCAN or might become so, and the hybrid hasn't tested any other charge. The valence-band top is the perfect cell's highest level, moved by r²SCAN's step from its k-point to the true top, and the gap of 6.0 eV is HSE06's by our DFT code.", "As the Fermi level rises through the gap, the defect's charge goes from +1 to 0. (+1/0) isn't settled: at a charge of 0, the search for a trapped electron found only one that has at most a quarter of its orbital on any one atom, and whose depth this method can't give. Such a carrier can still be a small polaron that one atom shares with its neighbours. By r²SCAN or r²SCAN+rVV10, with the self-interaction taken out, most that we examined had over two thirds of their orbital on seven atoms. Whatever that state's energy, the charges +1 and −1 cross 5.92 eV above the valence-band top and 0.03 eV below the conduction-band bottom, so the donor level is at least that deep. It isn't known whether the defect can turn negative.", "Counting from the valence-band top, the study from r²SCAN's energies, in the same gap, has (+1/0) not settled.", "At a charge of +1, it has 4 Al at 1.83 to 2.02 Å, where N had 4 Al at 1.80 to 1.92 Å.", "In HSE06 some of the charge is in a band at a charge of 0, so that state is left out.", "These further numbers aren't settled. A state at a charge of 0 isn't counted, since some of the charge is in a band. If it is counted, then by HSE06's own states, at +1, 0 and −1, (+1/0) lies 0.14 eV inside the conduction band. The energy of an electron in a wide orbital depends on the cell. At its one k-point, the perfect crystal's lowest empty level lies 0.58 eV above the conduction-band bottom, and the electron gains up to 0.13 eV by exchange with itself.", "HSE06 often makes so wide a gap too narrow, by a few tenths of an eV or, in the widest, by over 2 eV, so levels may lie further from one edge or both than is given, and one just inside the true gap may be missed."], "on_the_method": {"known_error": "This sort of defect wasn't checked systematically, but donors' levels deeper than 0.1 eV were 0.3 eV from measured ones on average, and anion vacancies' 0.5 eV."}}, "run_times": {"this_property": ["Our DFT code, r²SCAN single point (27 atoms, 36 k-points): 31 s on 4 vCPUs (Intel Xeon Platinum 8375C).", "Our DFT code, HSE06 single point with band energies (27 atoms, 24 k-points, bands at 1 k-point): 1.7 min on 16 vCPUs (AMD EPYC).", "Our DFT code, r²SCAN single point with band energies (27 atoms, 72 k-points, bands at 4 k-points): 13 s on 16 vCPUs (AMD EPYC).", "Our DFT code, r²SCAN DFPT Γ-point phonons, permittivity and Born charges with their ground state (27 atoms, 36 k-points, further k-points of its own for the field's response): 62 s on 16 vCPUs (AMD EPYC).", "pydefect, finite-size charge corrections, 15 runs: 2 to 3 s each on 4 vCPUs, summing to 31 s.", "Its runs, timed or not, include those on the perfect crystal, and the semilocal search for the defect's structures."]}}